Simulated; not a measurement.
{"formula": "Ca2Rh4GaAs3", "space_group": "P-4m2", "property": "orbital make-up of the electronic states", "method": {"name": "r²SCAN, with Löwdin's projections of the states", "program": "our DFT code", "known_error": "In our tests on 61 crystals, our DFT code and VASP agreed within 0.05 eV on a centre and 1 point on a share nine times in ten, but another choice of orbitals often changes a share by 10 to 60% of itself, and typically moves a centre by 0.1 eV, or by 0.3 for an early metal's d and 0.7 for a metal's p."}, "notes": ["Our DFT code projects the states on free atoms' orbitals, made orthogonal by Löwdin's method, and our own script averages over energy, so counts and shares are approximate.", "A shell's centre is the mean energy of the middle 80% of its filled states, over all its element's atoms, and its marks are the means around their 10% and 90% points. Its count includes its share of the bonds, so a formally empty shell has one too.", "Energies are from the Fermi level, and states are counted down to −12 eV, or −17 for Ga 4s, Ga 4p, As 4s and As 4p. A shell may have gaps between its marks, so its centre is a mean and needn't be a level. Weight in a distant band can pull a mark far out, and the centre too.", "Densities of states are of both spins, and are converged to about 5%, except beside narrow peaks and in dips. Those at the Fermi level are averaged over about 0.1 eV, so beside a steep edge they take in its tail.", "The rest of the states lies in shells that aren't named, such as most elements' outer s, or in no orbital, as between the atoms. Most metals' empty p shells aren't projected on, so their neighbours' counts and shares take in part of that weight.", "The empty d shell of Ca is projected on for the shares, and not for the counts.", "The d shell of Ca is wide enough to take in part of the neighbours' states, so its weight at the Fermi level can be too high."], "values": {"filled_shells": {"Rh 4d": {"electrons_per_atom": 8.4, "centre_eV": -2.87, "lower_mark_eV": -5.1, "upper_mark_eV": -1.2}, "Ga 4s": {"electrons_per_atom": 1.3, "centre_eV": -6.97, "lower_mark_eV": -8.9, "upper_mark_eV": -2.4}, "Ga 4p": {"electrons_per_atom": 2.2, "centre_eV": null, "lower_mark_eV": null, "upper_mark_eV": -0.5}, "As 4s": {"electrons_per_atom": 1.6, "centre_eV": -12.11, "lower_mark_eV": -12.7, "upper_mark_eV": -7.2}, "As 4p": {"electrons_per_atom": 3.7, "centre_eV": -4.39, "lower_mark_eV": -6.1, "upper_mark_eV": -0.9}}, "states_at_the_fermi_level_per_eV_per_atom": 0.43, "mean_states_per_eV_per_atom_in_ranges_from_the_fermi_level": {"−1.5 to 0 eV": 0.51, "−0.3 to 0 eV": 0.6, "0 to 0.3 eV": 0.41, "0 to 1.5 eV": 0.46}, "shares_at_the_fermi_level_percent": {"Rh 4d": 43, "As 4p": 24, "Ca 3d": 15, "Ga 4p": 9, "As 4s": 2, "Ga 4s": 1, "the rest": 6}, "states_at_the_fermi_level_per_eV_per_atom_of_its_element": {"Ca 3d": 0.32, "Rh 4d": 0.46, "Ga 4s": 0.05, "Ga 4p": 0.41, "As 4s": 0.022, "As 4p": 0.35}}, "structure": {"cell": {"a": 4.143, "c": 10.286}, "sites": [["Ca", "2g", 0, 0.5, 0.2529], ["Rh", "1a", 0, 0, 0], ["Rh", "1b", 0.5, 0.5, 0], ["Rh", "2g", 0, 0.5, 0.6324], ["Ga", "1c", 0.5, 0.5, 0.5], ["As", "1d", 0, 0, 0.5], ["As", "2g", 0, 0.5, 0.8651]], "relaxed_in": "r²SCAN", "starting_structure": "a calculated one from the Alexandria database"}, "ground_state": {"method": "r²SCAN", "program": "our DFT code", "energy_above_hull_meV_per_atom": 50, "magnetic_order": "none"}, "notes_on_the_results": {"notes": ["Part of Ga 4p lies far down, among the s bands, which pull its lower mark down to −9.3 eV, and can pull its centre too, which comes out at −3.50 eV, so neither is given as a value.", "Within 1.5 eV of the Fermi level the density of states, per eV and atom and averaged over about 0.1 eV, is highest (0.71) at the lower end of that range. Within 1.5 eV of the Fermi level it is lowest (0.26) at the upper end of that range."]}, "run_times": {"this_property": ["Our DFT code, r²SCAN single point with density of states, 2 runs (10 atoms, 324 k-points, 1,792-point k-mesh for the density of states): 28 to 32 s each on 16 vCPUs (AMD EPYC).", "Of these, the runs added for the analysis of the shells (methods run: r²SCAN) used 7.5 vCPU-minutes.", "Of these, the runs added for the analysis of the Fermi level (methods run: r²SCAN) used 8.5 vCPU-minutes.", "A calculation may also rest on runs that weren't added for it."]}}